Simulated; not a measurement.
{"formula": "SrSbS2F", "space_group": "P-1", "property": "orbital make-up of the electronic states", "method": {"name": "r²SCAN+rVV10, with Löwdin's projections of the states", "program": "our DFT code", "known_error": "In our tests on 61 crystals, our DFT code and VASP agreed within 0.05 eV on a centre and 1 point on a share nine times in ten, but another choice of orbitals often changes a share by 10 to 60% of itself, and typically moves a centre by 0.1 eV, or by 0.3 for an early metal's d and 0.7 for a metal's p."}, "notes": ["Our DFT code projects the states on free atoms' orbitals, made orthogonal by Löwdin's method, and our own script averages over energy, so counts and shares are approximate.", "A shell's centre is the mean energy of the middle 80% of its filled states, over all its element's atoms, and its marks are the means around their 10% and 90% points. Its count includes its share of the bonds, so a formally empty shell has one too.", "What a shell has below the lowest energy that is counted, as in the 2s bands of N, O and F, is left out, so its count can be short.", "Energies are from the valence-band top, and states are counted down to −12 eV, or −17 for Sb 5s. A shell may have gaps between its marks, so its centre is a mean and needn't be a level. Weight in a distant band can pull a mark far out, and the centre too.", "The shares of the highest filled and the lowest empty state are means over any states that are degenerate with them. Those within 0.3 eV can differ, since a flatter band nearby can outweigh that state.", "The rest of the states lies in shells that aren't named, such as most elements' outer s, or in no orbital, as between the atoms. Most metals' empty p shells aren't projected on, so their neighbours' counts and shares take in part of that weight.", "The empty d shell of Sr is projected on for the shares, and not for the counts.", "The d shell of Sr is wide enough to take in part of the neighbours' states, so its weight in the filled states can be too high.", "These states are calculated without spin–orbit coupling, which would split Sb 5p.", "The remaining notes are on the crystal's structure and ground state.", "The gap in r²SCAN+rVV10 is typically 20 to 30% too narrow, by our tests."], "structure": {"cell": {"a": 5.785, "b": 5.857, "c": 13.34, "alpha": 85.58, "beta": 86.12, "gamma": 89.84}, "sites": [["Sr", "2i", 0.2318, 0.4792, 0.106], ["Sr", "2i", 0.2682, 0.0162, 0.8939], ["Sb", "2i", 0.2295, 0.9635, 0.3688], ["Sb", "2i", 0.2735, 0.5975, 0.6318], ["S", "2i", 0.1599, 0.3813, 0.3772], ["S", "2i", 0.2186, 0.9615, 0.1909], ["S", "2i", 0.2809, 0.5278, 0.8093], ["S", "2i", 0.335, 0.0203, 0.6291], ["F", "2i", 0.0001, 0.2489, 0.9993], ["F", "2i", 0.5, 0.2516, 0.9992]], "relaxed_in": "r²SCAN+rVV10", "starting_structure": "a calculated one from the Open Quantum Materials Database"}, "values": {"filled_shells": {"Sb 5s": {"electrons_per_atom": 1.8, "centre_eV": -8.03, "lower_mark_eV": -13.3, "upper_mark_eV": -1.3}, "Sb 5p": {"electrons_per_atom": 2.3, "centre_eV": -3.07, "lower_mark_eV": -7.9, "upper_mark_eV": -0.8}, "S 3p": {"electrons_per_atom": 4.8, "centre_eV": -1.77, "lower_mark_eV": -4.7, "upper_mark_eV": -0.3}, "F 2p": {"electrons_per_atom": 5.8, "centre_eV": -3.96, "lower_mark_eV": -4.5, "upper_mark_eV": -3.3}}, "shares_within_0.3_eV_of_the_valence_band_top_percent": {"S 3p": 77, "Sb 5p": 10, "Sb 5s": 8, "Sr 4d": 2, "F 2p": 1, "the rest": 2}, "shares_within_0.3_eV_of_the_conduction_band_bottom_percent": {"Sb 5p": 64, "S 3p": 19, "Sb 5s": 3, "Sr 4d": 2, "the rest": 12}, "shares_of_the_highest_filled_state_percent": {"S 3p": 66, "Sb 5p": 16, "Sb 5s": 13, "Sr 4d": 2, "F 2p": 1, "the rest": 2}, "shares_of_the_lowest_empty_state_percent": {"Sb 5p": 67, "S 3p": 16, "Sb 5s": 2, "Sr 4d": 2, "the rest": 13}}, "ground_state": {"method": "r²SCAN+rVV10", "program": "our DFT code", "energy_above_hull_meV_per_atom": 0, "magnetic_order": "none"}, "run_times": {"this_property": ["Our DFT code, r²SCAN+rVV10 single point with density of states, 2 runs (20 atoms, 75 k-points, 500-point k-mesh for the density of states): 82 to 91 s each on 16 vCPUs (AMD EPYC).", "Of these, the runs added for the analysis of the shells (methods run: r²SCAN+rVV10) used 24 vCPU-minutes.", "Of these, the runs added for the analysis of the band edges (methods run: r²SCAN+rVV10) used 22 vCPU-minutes.", "A calculation may also rest on runs that weren't added for it."]}}